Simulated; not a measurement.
{"formula": "SrPd3Au9", "space_group": "C2/m", "property": "plasma frequency and Fermi velocity", "method": {"name": "r²SCAN", "program": "The DFT code and BoltzTraP2 26.3.1", "known_error": "In our tests on 28 metals, its plasma frequencies missed the measured ones by 13% in the median and were mostly too high, most of all in the magnets Fe and FeSn, at 1.7 and 2.6 times the measured."}, "notes": ["BoltzTraP2 interpolated the bands from 5654 irreducible k-points. The sums over the Fermi surface are at 300 K, without spin–orbit coupling. The plasma frequency is Drude's, unscreened. All electrons are taken to have one mean free path λ, which isn't calculated. Correlations that make electrons heavier are left out."], "structure": {"cell": {"a": 5.625, "b": 13.145, "c": 7.085, "beta": 112.25}, "sites": [["Sr", "2a", 0, 0, 0], ["Pd", "2c", 0, 0, 0.5], ["Pd", "4e", 0.25, 0.25, 0], ["Au", "2d", 0, 0.5, 0.5], ["Au", "8j", 0.1094, 0.3897, 0.218], ["Au", "8j", 0.1535, 0.1742, 0.3417]], "relaxed_in": "r²SCAN", "starting_structure": "a calculated one from the Alexandria database"}, "values": {"plasma_frequency_eV": 4.7, "rms_fermi_velocity_1e5_m_per_s": 6.97, "resistivity_times_mean_free_path_1e-16_ohm_m2": 16.6, "lowest_plasma_frequency_eV": 4.13, "highest_plasma_frequency_eV": 5.06, "resistivity_times_mean_free_path_along_best_axis_1e-16_ohm_m2": 15.0, "resistivity_times_mean_free_path_along_worst_axis_1e-16_ohm_m2": 19.7}, "ground_state": {"method": "r²SCAN", "program": "dft", "energy_above_hull_meV_per_atom": 26, "magnetic_order": "none"}, "notes_on_the_results": {"notes": ["The plasma frequency is 5.06 eV at 4° from the normal to the ab plane, 4.86 along b and 4.13 at 4° from a, with a root mean square of 4.70. On their own k-mesh, these sums have 0.32 states per eV and atom at the Fermi level.", "The resistivity times λ is 15.0 × 10⁻¹⁶ Ω m² at 6° from the normal to the ab plane, 15.8 along b and 19.7 at 6° from a, with a harmonic mean of 16.6."]}, "run_times": {"this_property": ["r²SCAN single point with band energies, 19 runs (13 atoms, 240 k-points): from 16 s (bands at 114 k-points) to 50 s (bands at 707 k-points) on 16 vCPUs (AMD EPYC), summing to 11 min.", "BoltzTraP2, band interpolation and Boltzmann transport, 4 runs (13 atoms, 6 bands): from 5 s (114 irreducible k-points) to 28 s (1,958 irreducible k-points) on 4 vCPUs (AMD EPYC), summing to 48 s.", "BoltzTraP2, band interpolation and Boltzmann transport (13 atoms, 6 bands, 5,654 irreducible k-points): 74 s on 32 vCPUs (AMD EPYC).", "Together these used 3.8 vCPU-hours."]}}